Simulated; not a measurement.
{"formula": "BaCr2O4", "space_group": "Pmmn", "property": "band gap", "method": {"name": "HSE06, without phonons or spin–orbit coupling", "program": "dft", "known_error": "In our tests on 44 magnetic insulators of 3d metals, HSE06 missed the measured gap, mostly an edge of absorption, by 0.7 eV on average, and was usually too wide."}, "notes": ["Excitations within a partly filled d shell can absorb light far below this gap.", "Coordinates of k are in the reciprocal axes of the conventional cell.", "The remaining notes are on the crystal's structure and ground state.", "r²SCAN+U can choose the wrong magnetic order, or give one to a crystal that really has none."], "caution": "The crystal's structure or ground state is in some doubt; see the notes after the results.", "values": {"band_gap_eV": 3.81, "gap_type": "indirect", "valence_top_at": "zone-boundary point k = (0.5, 0.5, 0)", "conduction_bottom_at": "Γ", "least_direct_gap_eV": 4.12, "least_direct_gap_at": "Γ", "sizes_of_the_largest_moments_within_atomic_spheres_μB": {"Cr": 2.45}}, "structure": {"origin_choice": 2, "cell": {"a": 5.926, "b": 12.321, "c": 5.171}, "sites": [["Ba", "2a", 0.25, 0.25, 0.1323], ["Ba", "2b", 0.25, 0.75, 0.4437], ["Cr", "4c", 0, 0, 0], ["Cr", "4e", 0.25, 0.0052, 0.5022], ["O", "4e", 0.25, 0.086, 0.8311], ["O", "4e", 0.25, 0.5803, 0.1685], ["O", "8g", -0.0029, 0.0871, 0.3335]], "relaxed_in": "r²SCAN+U (U = 1 eV on Cr)", "starting_structure": "a measured one from the Crystallography Open Database"}, "ground_state": {"method": "r²SCAN+U", "program": "dft", "energy_above_hull_meV_per_atom": 0, "band_gap_eV": 2.58, "magnetic_order": "antiferromagnetic"}, "notes_on_the_results": {"notes": ["The remaining notes are on the crystal's structure and ground state.", "In its magnetic order, a distortion shifts atoms by up to 0.05 Å, which is averaged out in the structure that is given."]}, "run_times": {"this_property": ["HSE06 single point with band energies (28 atoms, 24 k-points, bands at 3 k-points, spin-polarised): 2.2 min on 16 vCPUs (AMD EPYC)."]}}